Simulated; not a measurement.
{"formula": "Sc3Hf2ZrN6", "space_group": "C2/m", "property": "relaxed structure and formation energy", "method": {"name": "r²SCAN", "program": "dft", "known_error": "On compounds other than oxides and halides in our tests, it missed measured formation enthalpies by 0.06 eV per atom and volumes by 1.6% on average. Its competing phases and elements may have used one too. Put on one zero, their energies agreed within 0.13 meV per atom in nine of ten, but about one magnetic run in fifty ended in another state."}, "notes": ["A learned potential took the relaxation's first steps, and DFT finished it. No distortion of lower symmetry was looked for, except any that an order of spins or orbitals brings, so the crystal may be unstable against one.", "The values with spin–orbit coupling rest on a further run, with no atom moved. All the others leave it out.", "The hull is built from a list of measured and predicted phases of these elements, in the same method. Most of those were relaxed by a learned potential and then loosely by DFT, which in a few left the potential's cell as it was.", "In our tests the cohesive energies of 22 transition metals missed by 0.4 eV per atom on average, and a compound carries its elements' errors in proportion.", "The states at the Fermi level are averaged over about 0.1 eV.", "A label such as Sc1 counts that element's sites, in the structure's order.", "The formation energy is relative to hcp Sc (ferromagnetic in r²SCAN, unlike the real metal; the moments lower that metal by about 40 meV per Sc atom), hcp Hf, ω-Zr (lower in r²SCAN than its usual form) and N₂ molecules.", "Our list of phases has no other structure of this formula, so none was compared."], "values": {"formation_energy_eV_per_atom": -2.106, "energy_above_hull_meV_per_atom": 9, "cohesive_energy_eV_per_atom": 7.04, "band_gap_eV": 0.0, "states_at_fermi_level_per_eV_per_atom": 0.23, "unenhanced_sommerfeld_coefficient_mJ_per_K2_per_mol_of_atoms": 0.53, "density_g_per_cm3": 7.99, "volume_Å3_per_atom": 11.55, "magnetic_order": "none", "formation_energy_with_spin_orbit_eV_per_atom": -2.104, "band_gap_with_spin_orbit_eV": 0.0, "states_at_fermi_level_with_spin_orbit_per_eV_per_atom": 0.23, "dimensions_of_bonding": 3, "is_polar": false, "nearest_neighbours_Å": {"Hf–N": 2.24, "Sc–N": 2.25, "Zr–N": 2.27}, "neighbours": {"Sc1": "6 N (2 at 2.25 and 4 at 2.28 Å), 6 Sc at 3.20 Å, 2 Zr at 3.20 Å and 4 Hf at 3.20 Å [ScN₆ octahedron]", "Sc2": "6 N (2 at 2.25 and 4 at 2.28 Å), 6 Sc (1 at 3.19 and 5 at 3.20 Å), 4 Hf at 3.20 Å and 2 Zr at 3.20 Å [ScN₆ octahedron]", "Hf": "6 N at 2.24 Å, 3 Zr (1 at 3.19 and 2 at 3.20 Å), 3 Hf (2 at 3.19 and 1 at 3.20 Å) and 6 Sc at 3.20 Å [HfN₆ octahedron]", "Zr": "6 N at 2.27 Å, 6 Hf (2 at 3.19 and 4 at 3.20 Å) and 6 Sc at 3.20 Å [ZrN₆ octahedron]", "N1": "2 Hf at 2.24 Å, 3 Sc (1 at 2.25 and 2 at 2.28 Å) and 1 Zr at 2.27 Å", "N2": "2 Hf at 2.24 Å, 3 Sc (1 at 2.25 and 2 at 2.28 Å) and 1 Zr at 2.27 Å"}, "lowest_mixture_of_other_formulas": [{"formula": "Sc5Hf3N8", "space_group": "R-3m", "share_of_atoms": 0.667, "formation_energy_eV_per_atom": -2.153, "structure_is_from": "Alexandria"}, {"formula": "HfZrN2", "space_group": "P6_3/mmc", "share_of_atoms": 0.167, "formation_energy_eV_per_atom": -1.97, "structure_is_from": "Alexandria"}, {"formula": "ScZrN2", "space_group": "P4/mmm", "share_of_atoms": 0.167, "formation_energy_eV_per_atom": -2.106, "structure_is_from": "OQMD"}], "energy_above_that_mixture_meV_per_atom": 9}, "structure": {"cell": {"a": 5.537, "b": 9.59, "c": 5.536, "beta": 109.46}, "sites": [["Sc", "2a", 0, 0, 0], ["Sc", "4g", 0, 0.3334, 0], ["Hf", "4h", 0, 0.167, 0.5], ["Zr", "2d", 0, 0.5, 0.5], ["N", "4i", 0.2448, 0, 0.747], ["N", "8j", 0.249, 0.1688, 0.2534]], "relaxed_in": "r²SCAN", "before_relaxation": {"source": "a calculated one from the Alexandria database", "space_group": "C2/m", "cell": {"a": 5.568, "b": 9.623, "c": 5.561, "beta": 109.54}, "sites": [["Sc", "2a", 0, 0, 0], ["Sc", "4g", 0, 0.3335, 0], ["Hf", "4h", 0, 0.1671, 0.5], ["Zr", "2d", 0, 0.5, 0.5], ["N", "4i", 0.2431, 0, 0.7472], ["N", "8j", 0.2481, 0.1696, 0.2534]]}}, "notes_on_the_results": {"notes": ["Through its 6 N, each Sc shares edges with 6 Sc, 4 Hf and 2 Zr, and corners with 4 Hf and 2 Zr. Through its 6 N, Hf shares edges with 6 Sc, 3 Hf and 3 Zr, and corners with 6 Sc. Through its 6 N, Zr shares edges with 6 Sc and 6 Hf, and corners with 6 Sc.", "No lower state came from starting with parallel spins."]}, "run_times": {"relaxation_and_ground_state": ["The learned potential PET-MAD, first guess at the structure, which DFT may not use (12 atoms): 12 s on 4 vCPUs (AMD EPYC).", "r²SCAN single point, 2 runs (12 atoms): 16 s (252 k-points, light settings) and 17 s (4×4×4 k-mesh, spin-polarised) on 4 vCPUs (AMD EPYC).", "r²SCAN single point, 3 runs (12 atoms): from 11 s (252 k-points, spin-polarised, light settings) to 19 s (9×9×9 k-mesh) on 16 vCPUs (AMD EPYC), summing to 42 s.", "r²SCAN relaxation, 2 runs (12 atoms): 12 s (256 k-points, 5 steps) and 19 s (9×9×9 k-mesh, 4 steps) on 16 vCPUs (AMD EPYC).", "r²SCAN single point with band energies (12 atoms, 288 k-points, bands at 452 k-points): 16 s on 16 vCPUs (AMD EPYC).", "r²SCAN single point with density of states (12 atoms, 135 k-points, 1,080-point k-mesh for the density of states): 11 s on 16 vCPUs (AMD EPYC).", "r²SCAN+SOC single point with density of states (12 atoms, 135 k-points, 1,080-point k-mesh for the density of states): 47 s on 16 vCPUs (AMD EPYC).", "Together these used 42 vCPU-minutes."]}}